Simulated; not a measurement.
{"material": "amorphous Hf₇₆Sc₁₈Zr₆ oxide", "family": "amorphous high-κ oxides", "design": {"base": "Hf", "second": "Zr", "second_percent": 6, "third": "Sc", "third_percent": 18, "fourth": null, "fourth_percent": 0, "nitrogen": 0}, "nominal_atomic_percent": {"Hf": 26.12, "O": 65.64, "Sc": 6.19, "Zr": 2.06}, "method": "One cell of this glass, which learned potentials quenched from the melt and DFT then relaxed. One cell's values scatter about the glass's. Springs kept the hot anions from pairing. So fast a quench leaves more disorder than a real glass has, and the composition may really crystallise or unmix. VASP then calculated the cells in r²SCAN+rVV10 at one k-point, without spin. A cell counts as relaxed if no force is over 0.15 eV/Å. A learned potential proposes how the ions follow a strain or a field, and directions in which it slides are pinned. That can leave one cell's modulus a fifth too high. The moduli are Voigt's averages, an upper bound. Neighbours are counted within 1.32 times the cation's usual distance to its three nearest anions, and their means are over the cations. The mean bond length averages each kind of bond's median. The formation energy is from the elements' crystals and molecules, whose runs had their own cutoff and k-meshes, with no correction. The electrons' responses are plain r²SCAN's. The spectrum is of independent electrons on a finer mesh, with the empty bands raised by HSE06's shift. Tauc's line is fitted where α is 30,000 to 200,000 per cm, and no gap is given where it ends well below the cells' lowest transitions. The index is at 633 nm, from ε∞ in a finite field, with that spectrum's dispersion.", "check_against_measurements": {"summary": "Against measurements on dense films and bulk glasses of oxides and oxynitrides, this method's mean error, and its root-mean-square error in a change, were: density 1% low and 5% (45 cases); Young's modulus 18% low and 21% (29 cases); index 1% high and 3% (34 cases); dielectric constant κ 3% low and 37% (76 cases); Tauc gap 13% low and 23% (31 cases, and 1 with no value). Over amorphous materials of all sorts, they were 1% high and 2% for 50 bond lengths, and 1% high and 13% for 53 coordination numbers. No formation energy or thermal conductivity was compared.", "properties": {"density": {"bar": "met", "least_change_taken_as_resolved": "12%"}, "Young's modulus": {"bar": "missed, with an error in a change of 21% (23% among films), against a bar of 11% and 64% for predicting no change", "least_change_taken_as_resolved": "26%"}, "refractive index": {"bar": "missed, with an error in a change of 4.1% among films, against a bar of 3.5% and 19% for predicting no change", "least_change_taken_as_resolved": "7%"}, "dielectric constant κ": {"bar": "missed, with an error in a change of 37% (45% among films), against a bar of 15% and 90% for predicting no change", "least_change_taken_as_resolved": "57%"}, "Tauc gap": {"bar": "missed, with an error in a change of 23%, against a bar of 9% and 39% for predicting no change", "least_change_taken_as_resolved": "26%"}, "mean bond length": {"bar": "missed, with an error in a change of 2.7% among films, against a bar of 2% and 22% for predicting no change", "least_change_taken_as_resolved": "4%"}, "mean coordination number": {"bar": "missed, with an error in a change of 13% (15% among films), against a bar of 10% and 69% for predicting no change", "least_change_taken_as_resolved": "17%"}}}, "atoms_in_the_cell": {"Hf": 26, "O": 65, "Sc": 6, "Zr": 2}, "density_g_per_cm3": 8.299, "youngs_modulus_gpa": 123.446, "mean_coordination": 6.294, "mean_bond_length_angstrom": 2.101, "formation_energy_ev_per_atom": -3.732, "static_dielectric_constant": 18.134, "refractive_index": 2.09, "tauc_gap_ev": 5.299, "bulk_modulus_gpa": 126.091, "shear_modulus_gpa": 46.171, "electronic_dielectric_constant": 4.238, "hse06_gap_between_levels_at_gamma_ev": 5.26, "failures": [], "structure_from_the_learned_potential": {"cubic_cell_side_angstrom": 10.74, "positions_angstrom": {"Hf": [[9.73, 6.098, 1.483], [0.805, 7.682, 9.261], [0.822, 0.611, 5.455], [0.638, 7.988, 5.31], [4.73, 7.168, 2.447], [1.186, 3.654, 9.868], [8.886, 7.42, 7.386], [8.591, 10.116, 10.105], [9.53, 10.692, 3.072], [5.267, 1.831, 0.775], [6.82, 6.943, 10.087], [8.779, 1.874, 7.979], [3.528, 2.142, 3.292], [3.528, 9.399, 6.975], [0.675, 4.404, 6.658], [2.159, 5.703, 3.572], [9.012, 2.811, 0.517], [6.53, 10.006, 7.337], [3.342, 2.361, 6.899], [8.32, 4.766, 5.499], [0.959, 0.144, 8.763], [0.085, 3.192, 3.163], [3.309, 5.863, 8.559], [7.894, 8.058, 4.374], [3.99, 9.175, 10.458], [6.235, 2.109, 5.837]], "O": [[2.174, 3.676, 3.48], [1.398, 5.935, 5.517], [3.284, 7.334, 7.116], [2.93, 7.461, 9.928], [4.271, 2.565, 5.115], [8.061, 5.764, 0.261], [5.139, 3.24, 10.17], [3.143, 6.051, 1.819], [5.354, 8.561, 6.36], [0.415, 7.275, 0.586], [7.668, 0.881, 6.453], [7.489, 0.484, 8.859], [2.166, 10.061, 0.117], [2.44, 0.643, 7.253], [2.449, 3.874, 7.838], [10.104, 4.045, 4.961], [7.992, 3.265, 9.444], [3.669, 8.822, 1.844], [3.3, 1.565, 1.3], [1.47, 2.595, 5.855], [2.024, 9.246, 8.424], [1.155, 5.785, 8.494], [1.399, 7.631, 3.454], [5.738, 8.143, 0.622], [4.789, 9.652, 8.657], [9.937, 1.591, 1.904], [4.795, 5.173, 7.287], [10.423, 9.507, 9.62], [7.351, 5.975, 8.3], [7.922, 8.871, 6.362], [4.83, 3.374, 2.203], [5.892, 5.669, 1.813], [7.18, 2.425, 1.259], [8.958, 4.067, 2.261], [8.746, 7.341, 2.672], [0.932, 2.98, 1.116], [7.747, 10.058, 3.743], [5.431, 10.646, 0.373], [0.344, 5.248, 2.711], [10.443, 0.701, 7.243], [1.772, 1.092, 3.39], [7.676, 3.421, 6.901], [0.317, 9.988, 1.927], [7.017, 3.494, 4.432], [8.12, 10.216, 1.273], [9.537, 5.415, 7.052], [9.66, 1.241, 9.936], [10.443, 3.341, 8.235], [2.765, 4.69, 10.262], [5.309, 0.844, 2.92], [9.481, 7.099, 5.263], [5.076, 0.34, 6.331], [9.595, 6.976, 9.246], [2.01, 9.557, 5.553], [10.089, 1.49, 4.342], [7.008, 6.311, 5.213], [10.194, 4.479, 10.645], [6.013, 8.321, 3.468], [4.04, 6.397, 4.233], [1.669, 1.687, 9.791], [7.553, 8.631, 9.035], [0.037, 8.102, 7.285], [5.155, 5.834, 9.774], [10.381, 9.69, 4.646], [5.285, 2.601, 7.542]], "Sc": [[1.613, 8.481, 1.668], [9.116, 4.994, 9.025], [4.34, 4.756, 0.674], [6.833, 4.025, 2.511], [6.096, 4.163, 8.557], [4.995, 6.659, 5.969]], "Zr": [[1.382, 0.94, 1.186], [6.238, 9.958, 2.239]]}}, "structure_relaxed_by_dft": {"cubic_cell_side_angstrom": 10.706, "positions_angstrom": {"Hf": [[9.712, 6.081, 1.482], [0.803, 7.651, 9.239], [0.796, 0.607, 5.431], [0.632, 7.95, 5.3], [4.721, 7.152, 2.428], [1.179, 3.648, 9.832], [8.851, 7.395, 7.369], [8.565, 10.082, 10.072], [9.484, 10.649, 3.051], [5.24, 1.823, 0.765], [6.795, 6.915, 10.053], [8.756, 1.867, 7.948], [3.516, 2.132, 3.279], [3.519, 9.382, 6.943], [0.671, 4.393, 6.637], [2.158, 5.695, 3.559], [8.981, 2.799, 0.524], [6.51, 9.98, 7.316], [3.339, 2.349, 6.875], [8.307, 4.761, 5.481], [0.973, 0.136, 8.74], [0.11, 3.169, 3.168], [3.3, 5.836, 8.515], [7.882, 8.06, 4.372], [3.975, 9.149, 10.413], [6.222, 2.106, 5.805]], "O": [[2.184, 3.676, 3.469], [1.408, 5.914, 5.505], [3.281, 7.309, 7.085], [2.928, 7.426, 9.9], [4.265, 2.563, 5.097], [8.034, 5.745, 0.271], [5.107, 3.228, 10.126], [3.117, 6.068, 1.795], [5.348, 8.546, 6.325], [0.422, 7.255, 0.587], [7.639, 0.871, 6.437], [7.469, 0.491, 8.835], [2.151, 10.024, 0.097], [2.436, 0.631, 7.241], [2.447, 3.866, 7.815], [10.088, 4.022, 4.961], [7.968, 3.261, 9.424], [3.687, 8.844, 1.862], [3.282, 1.538, 1.302], [1.47, 2.577, 5.832], [2.031, 9.199, 8.397], [1.128, 5.75, 8.465], [1.395, 7.614, 3.443], [5.688, 8.095, 0.605], [4.778, 9.633, 8.626], [9.921, 1.583, 1.901], [4.776, 5.13, 7.245], [10.385, 9.467, 9.569], [7.326, 5.962, 8.263], [7.915, 8.858, 6.344], [4.806, 3.365, 2.185], [5.873, 5.649, 1.782], [7.151, 2.402, 1.259], [8.924, 4.054, 2.257], [8.756, 7.374, 2.654], [0.932, 2.988, 1.119], [7.695, 10.047, 3.743], [5.425, 10.608, 0.364], [0.334, 5.23, 2.728], [10.404, 0.694, 7.226], [1.725, 1.124, 3.386], [7.652, 3.409, 6.88], [0.321, 9.951, 1.924], [7.009, 3.488, 4.417], [8.098, 10.176, 1.273], [9.507, 5.391, 7.043], [9.634, 1.234, 9.913], [10.411, 3.322, 8.212], [2.746, 4.689, 10.231], [5.288, 0.857, 2.925], [9.448, 7.046, 5.248], [5.037, 0.341, 6.307], [9.549, 6.957, 9.239], [1.99, 9.53, 5.528], [10.024, 1.475, 4.342], [6.993, 6.303, 5.206], [10.163, 4.473, 10.622], [6.02, 8.269, 3.456], [4.036, 6.372, 4.21], [1.671, 1.686, 9.762], [7.528, 8.602, 9.005], [0.043, 8.06, 7.266], [5.135, 5.803, 9.72], [10.31, 9.629, 4.623], [5.272, 2.576, 7.521]], "Sc": [[1.632, 8.454, 1.666], [9.09, 4.982, 9.005], [4.315, 4.751, 0.665], [6.809, 4.01, 2.505], [6.081, 4.133, 8.524], [4.987, 6.635, 5.945]], "Zr": [[1.355, 0.94, 1.176], [6.201, 9.926, 2.244]]}}, "run_times": ["melt and quench on the learned potential PET-MAD-S 1.6 (with VASP's single points, to correct its pressure), 6 runs (99 atoms): 7,418 to 11,826 s each on 4 vCPUs (AMD EPYC).", "r²SCAN+rVV10 relaxation in VASP, 6 runs (99 atoms): 597 to 2,072 s each on 16 vCPUs (AMD EPYC, Intel Xeon).", "r²SCAN response to a field in VASP, 4 runs (99 atoms): 1,977 to 2,733 s each on 16 vCPUs (AMD EPYC).", "r²SCAN+rVV10 force constants in VASP, 4 runs (99 atoms): 685 to 1,197 s each on 16 vCPUs (AMD EPYC, Intel Xeon).", "r²SCAN+rVV10 elastic constants in VASP, 6 runs (99 atoms): 1,379 to 2,076 s each on 16 vCPUs (AMD EPYC, Intel Xeon).", "HSE06 levels in VASP, 4 runs (99 atoms): 198 to 399 s each on 16 vCPUs (AMD EPYC, Intel Xeon).", "r²SCAN optical spectrum in VASP, 4 runs (99 atoms): 641 to 1,258 s each on 16 vCPUs (AMD EPYC, Intel Xeon)."]}